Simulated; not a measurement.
{"formula": "SmTbN2", "space_group": "R-3m", "property": "relaxed structure and formation energy", "method": {"name": "r²SCAN", "program": "our DFT code", "known_error": "On compounds of trivalent lanthanides with 4f in the core in our tests, it missed measured volumes by 1.5% and five formation enthalpies by 0.1 eV per atom on average. Its competing phases and elements may have used any of our builds. Put on one zero, their energies agreed within 0.13 meV per atom in nine of ten, but about one magnetic run in fifty ended in another state."}, "notes": ["A learned potential took the relaxation's first steps, and DFT finished it. No distortion of lower symmetry was looked for, except any that an order of spins or orbitals brings, so the crystal may be unstable against one.", "The hull is built from a list of measured and predicted phases of these elements, in the same method. Most of those were relaxed by a learned potential and then loosely by DFT, which in a few left the potential's cell as it was.", "Our list of phases has no other structure of this formula, so none was compared.", "Sm and Tb are calculated as trivalent, with their 4f electrons held in the core, so those moments and levels are left out. Their PAW files are pslibrary's, regenerated with an added f projector that was set by agreement with VASP.", "Holding 4f in the core leaves false steps in formation energy from one lanthanide to the next. The energy above the hull mostly cancels these steps. A frozen 4f shell overstates the lanthanides' contraction. In our r²SCAN tests against measured cells, insulators' volumes were typically 2% too large with Pr or Nd and 1 to 2% too small with Dy to Tm, against 0.5% too large with Y, La or Lu. Sm's empty 4f level may really lie below the conduction band, and narrow the gap."], "caution": "Some of these results are doubtful; see the notes after them.", "values": {"formation_energy_eV_per_atom": -1.837, "energy_above_hull_meV_per_atom": 6, "band_gap_eV": 0.24, "gap_is_direct": false, "least_direct_gap_eV": 0.49, "density_g_per_cm3": 9.01, "volume_Å3_per_atom": 15.54, "magnetic_order_without_4f_moments": "none", "dimensions_of_bonding": 3, "is_polar": false, "nearest_neighbours_Å": {"Tb–N": 2.48, "Sm–N": 2.51}, "neighbours": {"Sm": "6 N at 2.51 Å, 6 Sm at 3.53 Å and 6 Tb at 3.53 Å [SmN₆ octahedron]", "Tb": "6 N at 2.48 Å, 6 Tb at 3.53 Å and 6 Sm at 3.53 Å [TbN₆ octahedron]", "N": "3 Tb at 2.48 Å and 3 Sm at 2.51 Å"}, "lowest_mixture_of_other_formulas": [{"formula": "SmN", "space_group": "Fm-3m", "share_of_atoms": 0.5, "formation_energy_eV_per_atom": -1.745, "structure_is_from": "the Materials Project"}, {"formula": "TbN", "space_group": "Fm-3m", "share_of_atoms": 0.5, "formation_energy_eV_per_atom": -1.939, "structure_is_from": "the Materials Project"}], "energy_above_that_mixture_meV_per_atom": 6}, "structure": {"cell": {"a": 3.528, "c": 17.293}, "sites": [["Sm", "3a", 0, 0, 0], ["Tb", "3b", 0, 0, 0.5], ["N", "6c", 0, 0, 0.2482]], "relaxed_in": "r²SCAN", "before_relaxation": {"source": "a calculated one from the Alexandria database", "space_group": "R-3m", "cell": {"a": 3.543, "c": 17.361}, "sites": [["Sm", "3a", 0, 0, 0], ["Tb", "3b", 0, 0, 0.5], ["N", "6c", 0, 0, 0.2481]]}}, "notes_on_the_results": {"notes": ["With a gap as narrow as this crystal's, r²SCAN can put the wrong valley lowest, as it does in Ge.", "Through its 6 N, Sm shares edges with 6 Sm and 6 Tb, and corners with 6 Tb. Through its 6 N, Tb shares edges with 6 Sm and 6 Tb, and corners with 6 Sm.", "The formation energy is relative to rhombohedral Sm, hcp Tb (taken without spin, though weak 5d moments would lower that metal by about 20 meV per atom in r²SCAN with 4f frozen) and N₂ molecules.", "No moments survive from a start with parallel spins.", "The band gap is indirect, from Γ to the zone-boundary point k = (0, 0.5, 1). The least direct gap lies at the zone-boundary point k = (0, 0.5, 1). Here k is in the reciprocal axes of the conventional cell.", "In r²SCAN, a gap as narrow as this crystal's is often half the real one, or less."]}, "run_times": {"relaxation_and_ground_state": ["The learned potential PET-OMat, first guess at the structure, which DFT may not use (4 atoms): 10 s on 4 vCPUs (AMD EPYC).", "Our DFT code, r²SCAN single point, 4 runs (4 atoms): from 4 s (196 k-points, light settings) to 6 s (784 k-points) on 4 vCPUs (Intel Xeon), summing to 20 s.", "Our DFT code, r²SCAN relaxation (4 atoms, 256 k-points, 6 steps): 13 s on 4 vCPUs (Intel Xeon).", "Our DFT code, r²SCAN single point with band energies, 2 runs (4 atoms, 392 k-points): 6 s (bands at 8 k-points) and 9 s (bands at 213 k-points) on 4 vCPUs (Intel Xeon).", "Together these used 3.9 vCPU-minutes."]}}